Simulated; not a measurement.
{"property": "binding energies and charge levels of a defect pair", "host": "monoclinic HfO₂", "formula": "HfO2", "space_group": "P2_1/c", "defect": "Sc on a site of Hf next to Sc on a site of Hf", "symbol": "Sc_Hf–Sc_Hf", "method": "The defects' values and the gaps are calculated by DFT, and not measured. The main ones are the hybrid HSE06's, with PBE0's and r²SCAN's beside them where those were obtained. The program is the DFT code, a plane-wave PAW code, at 420 eV, with one mean-value k-point in each supercell. In every functional the cell is held at r²SCAN's lattice, and the host's sites and the distances between them are r²SCAN's. At each charge r²SCAN relaxed many starts in the small cell (sites, bonds made or broken, spins and random moves), and the best of those in the main cell. HSE06 then relaxed the best few at the charges that might be stable, with further starts where a carrier might settle on one atom. PBE0, whose gap is wider, relaxed HSE06's lowest states again. Charged cells have Kumagai and Oba's correction (Phys. Rev. B 89, 195205), by our own code, with the static permittivity. Band edges are the perfect crystal's in the same functional, a hybrid's from a coarse mesh plus r²SCAN's change to a fine one, and they aren't shifted to the measured gap. As a check of the size, r²SCAN's lowest structures were relaxed again in the large cell. There is no spin–orbit coupling, dispersion term or vibrational energy. Each run's spin is collinear and fixed. Open shells with no net spin were tried only on dangling bonds in a covalent crystal, or where some moments had turned over by themselves. Holes on separate anions were mostly tried only with parallel spins, so their net spin is undecided.", "known_error": "Against 60 measured levels of pairs, most of them in Si and none a deep one in an oxide, this method's HSE06 missed by 0.09 eV on average and by at most 0.42, so close levels or spins may be in the wrong order, and 14 of the 60 came out metastable or at or beyond a band's edge. Against 18 measured binding energies HSE06 missed by 0.21 eV on average and by at most 0.74, nearly always binding too strongly. Other functionals' values weren't checked against measurements. Levels in wide-gap oxides and nitrides are probably less sure, since they move with the share of exact exchange. The large cell moved about 95% of r²SCAN's levels and bindings by 0.09 eV or less, though it tends to move a layered host's further. Searching 61 defects again, with three times the random moves, found a lower state in HSE06 for 5 of them, by 0.2 to 0.5 eV, and at 7 of 183 stable charges.", "definitions": "The two parts are nearest neighbours of their kinds of site, and an interstitial lies beside its partner or on an atom beside it. A binding energy is the separate parts' energy less the pair's, so it's positive where they attract. At a fixed charge the parts share it in the cheapest way that their counted states allow, which may leave a hole (h⁺) or an electron (e⁻) to the crystal. At a given Fermi level each has its own stable charge, and electrons come and go at that level. A neutral defect is the lowest of its neutral state and its charged ones with their carriers given to the crystal, at the band's edge or self-trapped. Each charge has the lowest sites, shape and spin that were found for it, so a level may join states on unlike sites. Levels are thermodynamic. Stable charges, structures and unlabelled values are HSE06's. A level at or just beyond an edge is of a localised state, and may lie inside the real gap, above all where HSE06's is too narrow. Another functional's values are for the same charges, from its own valence band, and may lie outside its own gap. They're left out where no such state was obtained in it, or its lowest isn't counted. A state isn't counted if a carrier has over 30% of its weight spread on the far half of the atoms, so shallow, hydrogen-like levels are missing, and such a donor or acceptor shows as charged across the gap. Nor is one in which the host breaks down at an extreme charge, by joining its anions with more holes than the parts bring or by further atoms leaving their sites, though most that have a milder charge's shape do count, as do most pairs with v_O at +2. Such states weren't searched in full. A state's energy is its cell's less the perfect cell's, with its electrons exchanged at the valence band's top and no reservoir for its atoms. Its nearest atoms are in Å from its middle. An atom's moment is the spin in its share of the cell, which can be a neighbour's dangling bond's. A small v is a vacancy.", "notes_with_values_in_HSE06_unless_they_name_another_method": ["Some of these results are doubtful; see the notes after them."], "band_gap_eV": {"HSE06": 5.69, "PBE0": 6.45, "r2SCAN": 4.59}, "binding_energies": {"at_fixed_charge": [{"reaction": "Sc_Hf(+1) + Sc_Hf(+1) → Sc_Hf–Sc_Hf(+2)", "doubt": "Undecided, since in HSE06 it would move by -1.8 eV with the rearranged states that aren't counted.", "binding_eV": {"HSE06": 1.36, "PBE0": 1.36}}, {"reaction": "Sc_Hf(0) + Sc_Hf(+1) → Sc_Hf–Sc_Hf(+1)", "doubt": "Undecided, since in HSE06 it would move by -1.0 eV with the rearranged states that aren't counted.", "binding_eV": {"HSE06": 1.41, "PBE0": 1.41}}, {"reaction": "Sc_Hf(0) + Sc_Hf(0) → Sc_Hf–Sc_Hf(0)", "doubt": "Undecided, since in HSE06 it would move by -0.7 eV with the rearranged states that aren't counted.", "binding_eV": {"HSE06": 1.21, "PBE0": 1.21}}, {"reaction": "Sc_Hf(-1) + Sc_Hf(-1) → Sc_Hf–Sc_Hf(-2)", "binding_eV": {"HSE06": -0.18, "PBE0": -0.18, "r2SCAN": -0.18, "r2SCAN_in_the_large_cell": -0.18}}], "by_fermi_level_in_HSE06": [{"fermi_level": "the host's own trapped hole's", "reaction": "Sc_Hf(+1) + Sc_Hf(+1) → Sc_Hf–Sc_Hf(+2)", "doubt": "Undecided, since in HSE06 it would move by -2.0 eV with the rearranged states that aren't counted.", "binding_eV": {"HSE06": 1.36}}, {"fermi_level": "mid-gap", "reaction": "Sc_Hf(-1) + Sc_Hf(-1) → Sc_Hf–Sc_Hf(-2)", "binding_eV": {"HSE06": -0.18}}, {"fermi_level": "the conduction band's bottom", "reaction": "Sc_Hf(-1) + Sc_Hf(-1) → Sc_Hf–Sc_Hf(-2)", "binding_eV": {"HSE06": -0.18}}], "between_neutral_defects_in_HSE06": {"binding_eV": {"HSE06": 1.21}, "with_their_carriers_in_the_crystal": []}, "further_apart_in_r2SCAN": {"charge": -2, "about": "Some pairings beyond nearest neighbours, on the nearest pair's kinds of site, each relaxed once at its spin, with no search. A negative energy means that it's bound more strongly.", "pairings": [{"sites_apart_Å": 4.54, "energy_above_the_nearest_pair_eV": {"r2SCAN": -0.05}}]}}, "stable_charges_in_HSE06": [2, 1, 0, -2], "charge_transition_levels": [{"transition": "(+2/+1)", "above_valence_band_eV": {"HSE06": 0.22, "PBE0": 0.6}, "below_conduction_band_in_HSE06_eV": 5.47}, {"transition": "(+1/0)", "above_valence_band_eV": {"HSE06": 0.46, "PBE0": 0.85, "r2SCAN": -0.04, "r2SCAN_in_the_large_cell": -0.06}, "below_conduction_band_in_HSE06_eV": 5.22}, {"transition": "(0/-2)", "above_valence_band_eV": {"HSE06": 1.25, "PBE0": 1.64, "r2SCAN": 0.41, "r2SCAN_in_the_large_cell": 0.42}, "below_conduction_band_in_HSE06_eV": 4.43}], "levels_of_metastable_charges_between": [{"transition": "(0/-1)", "above_valence_band_eV": {"HSE06": 1.55, "r2SCAN": 0.52}, "below_conduction_band_in_HSE06_eV": 4.14}, {"transition": "(-1/-2)", "above_valence_band_eV": {"HSE06": 0.96, "r2SCAN": 0.31}, "below_conduction_band_in_HSE06_eV": 4.73}], "parts_alone": {"Sc_Hf": {"stable_charges_in_HSE06": [1, 0, -1], "charge_transition_levels": [{"transition": "(+1/0)", "above_valence_band_eV": {"HSE06": 0.27, "PBE0": 0.65}, "below_conduction_band_in_HSE06_eV": 5.42}, {"transition": "(0/-1)", "above_valence_band_eV": {"HSE06": 0.56, "PBE0": 0.94}, "below_conduction_band_in_HSE06_eV": 5.13}]}}, "states": [{"method": "HSE06", "charge": 2, "stable_for_fermi_levels_eV": [0.0, 0.22], "net_spin_μB": 2, "structure": "One Sc lies on a 7-fold site of Hf, with 6 O at 2.05 to 2.22 Å. One Sc lies on a 7-fold site of Hf, with 7 O at 2.05 to 2.28 Å. Those two atoms are 3.58 Å apart. Of the host's other atoms, these have drawn together: O–O from 2.79 to 1.44 Å. Its largest moments, in μB, are 0.81 on O and 0.78 on O.", "energy_eV": {"HSE06": 27175.617}, "of_which_Kumagai_Oba_correction_eV": -0.197, "nearest_atoms": ["Sc 0.24 1.14 -1.36", "Sc -0.24 -1.14 1.36", "O -0.25 2.61 -2.69", "O 1.62 -0.28 -1.88", "O -0.71 -2.55 -0.05", "O -1.08 0.01 -0.22", "O 1.20 0.35 1.53", "O -1.11 -2.58 2.60", "O -1.55 0.11 2.44", "O -0.74 0.07 -2.90", "O 2.04 2.09 -0.77", "O 1.63 -2.18 1.73", "O -0.64 2.69 -0.04", "O 1.03 -0.04 2.91"], "next_state_found": {"method": "HSE06", "higher_by_eV": {"HSE06": 0.15}, "net_spin_μB": 2, "structure": "One Sc lies on a 7-fold site of Hf, with 6 O at 2.05 to 2.21 Å. One Sc lies on a 7-fold site of Hf, with 7 O at 2.08 to 2.24 Å. Those two atoms are 3.61 Å apart. Of the host's other atoms, these have drawn together: O–O from 2.79 to 1.45 Å. Its largest moments, in μB, are 0.81 on O and 0.77 on O."}}, {"method": "HSE06", "charge": 1, "stable_for_fermi_levels_eV": [0.22, 0.46], "net_spin_μB": 1, "structure": "One Sc lies on a 7-fold site of Hf, with 6 O at 2.05 to 2.21 Å. One Sc lies on a 7-fold site of Hf, with 7 O at 2.06 to 2.25 Å. Those two atoms are 3.61 Å apart. Of the host's other atoms, these have drawn together: O–O from 2.79 to 1.45 Å. Its largest moments, in μB, are 0.81 on O.", "energy_eV": {"HSE06": 27175.834}, "of_which_Kumagai_Oba_correction_eV": -0.179, "nearest_atoms": ["Sc 0.16 1.17 -1.37", "Sc -0.16 -1.17 1.37", "O 1.53 -0.26 -1.88", "O -0.33 2.65 -2.69", "O -0.76 -2.54 -0.05", "O -1.12 0.02 -0.22", "O 1.67 -2.10 1.70", "O 1.06 0.53 1.60", "O -0.82 0.10 -2.90", "O -1.17 -2.56 2.60", "O 1.96 2.12 -0.77", "O -1.60 0.12 2.44", "O -0.70 2.72 -0.04", "O 0.95 -0.01 2.94"]}, {"method": "HSE06", "charge": 0, "stable_for_fermi_levels_eV": [0.46, 1.25], "net_spin_μB": 0, "structure": "One Sc lies on a 7-fold site of Hf, with 6 O at 2.05 to 2.25 Å. One Sc lies on a 7-fold site of Hf, with 7 O at 2.06 to 2.25 Å. Those two atoms are 3.64 Å apart. Of the host's other atoms, these have drawn together: O–O from 2.79 to 1.45 Å.", "energy_eV": {"HSE06": 27176.299}, "of_which_Kumagai_Oba_correction_eV": 0, "nearest_atoms": ["Sc 0.23 1.19 -1.36", "Sc -0.23 -1.19 1.36", "O -0.39 2.63 -2.69", "O -0.82 -2.56 -0.06", "O 1.98 2.12 -0.80", "O 1.45 -0.39 -1.89", "O 1.60 -2.13 1.68", "O 0.97 0.50 1.60", "O -1.24 -2.59 2.60", "O -1.15 0.02 -0.23", "O -0.87 0.08 -2.91", "O -1.68 0.08 2.43", "O 0.88 -0.04 2.94", "O -0.78 2.70 -0.03"], "next_state_found": {"method": "HSE06", "higher_by_eV": {"HSE06": 0.12}, "net_spin_μB": 0, "structure": "One Sc lies on a 7-fold site of Hf, with 7 O at 2.07 to 2.28 Å. One Sc lies on a 7-fold site of Hf, with 7 O at 2.07 to 2.22 Å. Those two atoms are 3.57 Å apart. Of the host's other atoms, these have drawn together: O–O from 2.79 to 1.45 Å. Of the host's other atoms, these have drawn apart: Hf–O from 2.14 to 3.06 Å."}}, {"method": "HSE06", "charge": -1, "stable_for_fermi_levels_eV": null, "net_spin_μB": 1, "structure": "One Sc lies on a 7-fold site of Hf, with 7 O at 2.04 to 2.33 Å. One Sc lies on a 7-fold site of Hf, with 7 O at 2.05 to 2.25 Å. Those two atoms are 4.13 Å apart. Its largest moments, in μB, are 0.86 on O.", "energy_eV": {"HSE06": 27177.844}, "of_which_Kumagai_Oba_correction_eV": 0.341}, {"method": "HSE06", "charge": -2, "stable_for_fermi_levels_eV": [1.25, 5.69], "net_spin_μB": 0, "structure": "One Sc lies on a 7-fold site of Hf, with 7 O at 2.06 to 2.33 Å. One Sc lies on a 7-fold site of Hf, with 7 O at 2.06 to 2.33 Å. Those two atoms are 3.97 Å apart.", "energy_eV": {"HSE06": 27178.803}, "of_which_Kumagai_Oba_correction_eV": 0.865, "nearest_atoms": ["Sc 0.21 -1.49 -1.30", "Sc -0.21 1.49 1.30", "O 1.51 0.42 1.59", "O 1.95 -0.43 -1.03", "O 0.94 3.03 0.56", "O 1.37 -3.04 -2.05", "O 0.96 -2.19 0.59", "O -0.92 0.05 -0.13", "O 0.52 2.17 3.21", "O -0.46 -0.03 -2.76", "O -1.82 2.63 2.29", "O -1.39 -2.65 -0.32", "O -1.34 -0.08 2.51", "O -1.40 2.59 -0.38", "O -0.97 -2.58 -2.98"], "next_state_found": {"method": "HSE06", "higher_by_eV": {"HSE06": 0.06}, "net_spin_μB": 0, "structure": "One Sc lies on a 7-fold site of Hf, with 7 O at 2.07 to 2.34 Å. One Sc lies on a 7-fold site of Hf, with 7 O at 2.07 to 2.34 Å. Those two atoms are 3.40 Å apart."}}], "search": {"charges_tried": [-4, -3, -2, -1, 0, 1, 2], "r2SCAN_relaxations_in_the_small_cell": 432, "r2SCAN_relaxations_in_the_main_cell": 36, "HSE06_relaxations": 35}, "host_crystal": {"lattice": "relaxed in r²SCAN", "primitive_cell_Å": ["5.1140 0.0000 -0.0063", "0.0000 5.1815 0.0000", "-0.8642 0.0000 5.2243"], "atoms_Å": ["Hf 0.8923 0.2168 1.5230", "Hf 3.3574 4.9648 3.6950", "Hf 3.7896 2.8075 1.0828", "Hf 0.4602 2.3740 4.1351", "O -0.1845 3.8465 2.7241", "O 4.4343 1.3350 2.4938", "O 4.0022 1.2557 5.1060", "O 0.2476 3.9258 0.1120", "O 1.6318 0.8613 3.4243", "O 2.6180 4.3202 1.7937", "O 2.1859 3.4521 4.4058", "O 2.0639 1.7294 0.8121"], "static_permittivity_in_r2SCAN_xx_yy_zz": [19.8, 18.3, 15.0], "supercells": {"small": {"atoms": 96, "nearest_image_Å": 10.6}, "main": {"atoms": 144, "nearest_image_Å": 12.4, "matrix": [[-1, 2, -1], [1, 2, 1], [2, -1, -1]], "k_point": [0.23, -0.23, -0.208]}, "large": {"atoms": 288, "nearest_image_Å": 15.9}}}, "notes_on_the_results": {"notes_with_values_in_HSE06_unless_they_name_another_method": ["Sc_Hf–Sc_Hf(+2) has more bonds between the host's anions than at -2, so its further holes may be held by the rearranged host as much as by the defect.", "Sc_Hf–Sc_Hf(+1) has more bonds between the host's anions than at -2, so its further holes may be held by the rearranged host as much as by the defect.", "Sc_Hf–Sc_Hf(+2) has a state in which atoms of the host have joined or left their sites to take the further holes, which isn't counted. It would lie under the less positive charges for a Fermi level below 0.38 eV. The state that is given lies 0.17 eV above it.", "Sc_Hf(+1) has a state in which atoms of the host have joined or left their sites to take the further holes, which isn't counted. It would lie under the less positive charges for a Fermi level below 0.90 eV. The state that is given lies 0.98 eV above it.", "Sc_Hf(+2) has a state in which atoms of the host have joined or left their sites to take the further holes, which isn't counted. It would lie under the less positive charges for a Fermi level below 0.68 eV.", "In HSE06 the host traps a hole by itself, 0.10 eV from the band's edge, so a further one that a defect holds no more than 0.05 eV deeper isn't counted."]}, "run_times": ["search of many r²SCAN relaxations, four at a time, in the small cell, 8 runs (96 atoms): 1,854 to 3,992 s each on 16 vCPUs (AMD EPYC, Intel Xeon).", "r²SCAN relaxation, in the main cell, 38 runs: 79 to 610 s each on 8 vCPUs (AMD EPYC).", "HSE06 band edges, in the primitive cell (12 atoms): 17 s on 32 vCPUs (AMD EPYC).", "r²SCAN band edges, in the primitive cell, 2 runs (12 atoms): 8 to 42 s each on 32 vCPUs (AMD EPYC).", "HSE06 relaxation, in the main cell, 36 runs: 7 to 45 s each on one H100.", "r²SCAN relaxation, in the large cell: 94 s on 32 vCPUs (AMD EPYC).", "r²SCAN relaxation, in the large cell, 4 runs: 7 to 13 s each on one H100.", "PBE0 relaxation, in the main cell, 5 runs: 6 to 16 s each on one H100.", "PBE0 band edges, in the primitive cell (12 atoms): 15 s on 32 vCPUs (AMD EPYC)."]}